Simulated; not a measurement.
{"conductor": "WSi2 (C11b)", "space_group": "I4/mmm (139)", "shape": "a free-standing (110) film", "atoms_in_the_bare_cut's_repeat": "W2Si4", "nominal_thickness_nm_at_r²SCAN's_lattice": 0.45, "series": ["The (110) films of WSi2 (C11b)"], "about": "The ballistic conductance counts the channels that are open along the current, with the atoms at rest. It's the most that this perfect periodic structure could pass, with ideal contacts, and isn't a resistivity: a real line conducts far less once it's longer than a mean free path, and roughness can scatter its surface's states most.", "method": "Plane-wave PAW DFT in VASP, in r²SCAN, PBEsol, RPBE and PBEsol+SOC, at 450 eV, with the datasets Si and W_sv, about 15 Å of vacuum and no dipole correction. The structure is r²SCAN's, and in PBEsol and RPBE it's scaled evenly to that method's own bulk volume, without being relaxed again. PBEsol+SOC adds spin–orbit coupling to PBEsol's converged potential, without further self-consistency. The self-consistent run, which gives the work function, has a Gaussian smearing of 0.06 eV, and k-points that span 60 Å or more. In its fixed potential we took the bands and their slopes at 631 k-points in r²SCAN, on a mesh that is 2 times as fine near the Fermi level. Our own script then continued each level linearly across its cell of that mesh, found the chemical potential at 300 K, and averaged the number of open channels over the electrons' energies. The bulk's values are calculated likewise, along the same direction. The nominal thickness is that of a layer that holds the conductor's atoms at the bulk's mean volume for an atom. The excess energy is at 0 K, over as much of the bulk crystal as its atoms make. 1 fΩ m² is 10⁻¹⁵ Ω m², and one quantum is 77.5 µS.", "structure_found_by": "It's a flat cut through the crystal. It keeps r²SCAN's bulk lattice along its plane, in the shortest repeat. PBEsol relaxed all its atoms, both as cut and from a shaken start with no symmetry. The shaken one ended no lower, to within 4 meV, so r²SCAN then relaxed the other. Longer repeats and other packings weren't searched, so it needn't be the lowest form, and a real film might reconstruct or break up. r²SCAN's relaxation has 0.1 eV of smearing, and k-points that span 40 Å or more. With those it also tried a start with parallel moments and one with mixed signs. No moment of 0.1 μB stayed that lowers the cell by 3 meV, so the final runs start with no spin.", "tests": "Our sums gave free electrons' exact conductance within 1% in one, two and three dimensions, but they can miscount at a node or a small gap, usually upwards, unless the mesh there is very fine. Several metals' bulk conductances are within about 1% of those that a second code, our DFT code, gave by another method, and CoSi's and CuAl2's within 3%. A finer mesh moved most tested bulks' by at most about 1%. In seven films, of Cu, Ru, Mo, NiAl, MoP, CoSi and NbAs, a cutoff of 600 eV, 5 Å more vacuum, denser k-points or a finer mesh for the bands moved r²SCAN's conductance by at most 1.1%, its excess energy by 0.4% and its work function by 0.03 eV (0.7%). ", "lab_check": "The conductance hasn't been checked against measurements. The work functions missed our check, on 24 clean faces of ten elements, in films of 1.5 nm or more, against Derry, Kern and Worth's recommended values (as arXiv:1902.07811 quotes them). On average r²SCAN's were 0.28 eV (5.9%) off, PBEsol's 0.20 eV (4.2%) and RPBE's 0.41 eV (8.7%), mostly too low, where our mark was 5%. Their changes between faces were 38 to 43% off, against a mark of 35%, though about 89% had the right sign.", "results": {"r²SCAN": {"ballistic_conductance_along": {"[1-1-1]": {"in_quanta_of_2e2_over_h_per_nm_of_width": 4.99, "per_area_of_the_cross_section_per_fOhm_m2": 0.851, "the_bulk's_per_fOhm_m2": 0.152, "over_the_bulk's": 5.58, "quanta_with_the_chemical_potential_shifted_by_eV": {"-0.2": 4.73, "-0.1": 4.75, "+0.1": 4.99, "+0.2": 4.74}, "conductivity_over_the_bulk's_if_all_states_had_one_lifetime": 3.45}, "[1-10]": {"in_quanta_of_2e2_over_h_per_nm_of_width": 4.39, "per_area_of_the_cross_section_per_fOhm_m2": 0.748, "the_bulk's_per_fOhm_m2": 0.131, "over_the_bulk's": 5.71, "quanta_with_the_chemical_potential_shifted_by_eV": {"-0.2": 2.61, "-0.1": 2.92, "+0.1": 4.71, "+0.2": 4.52}, "conductivity_over_the_bulk's_if_all_states_had_one_lifetime": 2.81}}, "density_of_states_at_the_chemical_potential_per_eV_and_atom_of_the_conductor": 0.663, "the_bulk's_density_of_states": 0.0638, "work_function_eV": 4.36, "excess_energy_eV_per_atom": 0.874, "excess_energy_per_nominal_surface_J_m2": 2.37}, "PBEsol": {"lengths_scaled_by": 0.9988, "ballistic_conductance_along": {"[1-1-1]": {"in_quanta_of_2e2_over_h_per_nm_of_width": 5.28, "per_area_of_the_cross_section_per_fOhm_m2": 0.901, "the_bulk's_per_fOhm_m2": 0.168, "over_the_bulk's": 5.37, "quanta_with_the_chemical_potential_shifted_by_eV": {"-0.2": 5.5, "-0.1": 4.75, "+0.1": 5.36, "+0.2": 5.14}, "conductivity_over_the_bulk's_if_all_states_had_one_lifetime": 3.12}, "[1-10]": {"in_quanta_of_2e2_over_h_per_nm_of_width": 4.58, "per_area_of_the_cross_section_per_fOhm_m2": 0.782, "the_bulk's_per_fOhm_m2": 0.138, "over_the_bulk's": 5.68, "quanta_with_the_chemical_potential_shifted_by_eV": {"-0.2": 3.75, "-0.1": 2.84, "+0.1": 5.14, "+0.2": 4.68}, "conductivity_over_the_bulk's_if_all_states_had_one_lifetime": 2.58}}, "density_of_states_at_the_chemical_potential_per_eV_and_atom_of_the_conductor": 0.797, "the_bulk's_density_of_states": 0.073, "work_function_eV": 4.45, "excess_energy_eV_per_atom": 0.923, "excess_energy_per_nominal_surface_J_m2": 2.51}, "RPBE": {"lengths_scaled_by": 1.0097, "ballistic_conductance_along": {"[1-1-1]": {"in_quanta_of_2e2_over_h_per_nm_of_width": 5.56, "per_area_of_the_cross_section_per_fOhm_m2": 0.939, "the_bulk's_per_fOhm_m2": 0.159, "over_the_bulk's": 5.89, "quanta_with_the_chemical_potential_shifted_by_eV": {"-0.2": 5.41, "-0.1": 4.71, "+0.1": 5.36, "+0.2": 4.91}, "conductivity_over_the_bulk's_if_all_states_had_one_lifetime": 3.34}, "[1-10]": {"in_quanta_of_2e2_over_h_per_nm_of_width": 4.89, "per_area_of_the_cross_section_per_fOhm_m2": 0.826, "the_bulk's_per_fOhm_m2": 0.133, "over_the_bulk's": 6.22, "quanta_with_the_chemical_potential_shifted_by_eV": {"-0.2": 3.78, "-0.1": 2.85, "+0.1": 5.19, "+0.2": 4.54}, "conductivity_over_the_bulk's_if_all_states_had_one_lifetime": 2.74}}, "density_of_states_at_the_chemical_potential_per_eV_and_atom_of_the_conductor": 0.928, "the_bulk's_density_of_states": 0.0739, "work_function_eV": 4.28, "excess_energy_eV_per_atom": 0.783, "excess_energy_per_nominal_surface_J_m2": 2.08}, "PBEsol+SOC": {"lengths_scaled_by": 0.9988, "ballistic_conductance_along": {"[1-1-1]": {"in_quanta_of_2e2_over_h_per_nm_of_width": 4.52, "per_area_of_the_cross_section_per_fOhm_m2": 0.771, "the_bulk's_per_fOhm_m2": 0.164, "over_the_bulk's": 4.71, "quanta_with_the_chemical_potential_shifted_by_eV": {"-0.2": 4.22, "-0.1": 4.35, "+0.1": 4.88, "+0.2": 4.85}, "conductivity_over_the_bulk's_if_all_states_had_one_lifetime": 2.57}, "[1-10]": {"in_quanta_of_2e2_over_h_per_nm_of_width": 3.38, "per_area_of_the_cross_section_per_fOhm_m2": 0.577, "the_bulk's_per_fOhm_m2": 0.132, "over_the_bulk's": 4.37, "quanta_with_the_chemical_potential_shifted_by_eV": {"-0.2": 2.7, "-0.1": 2.68, "+0.1": 4.04, "+0.2": 4.03}, "conductivity_over_the_bulk's_if_all_states_had_one_lifetime": 1.83}}, "density_of_states_at_the_chemical_potential_per_eV_and_atom_of_the_conductor": 0.708, "the_bulk's_density_of_states": 0.073}}, "agreement_on_the_conductance_per_area": {"[1-1-1]": {"range_across_methods_as_percent_of_their_mean": 19, "it_is": "above the bulk's in every method"}, "[1-10]": {"range_across_methods_as_percent_of_their_mean": 34, "it_is": "above the bulk's in every method"}}, "inside_the_film": {"about": "In r²SCAN. The shares of the conductance along [1-1-1] weigh each state by its projections on the atoms' spheres, which favour d orbitals.", "layers": 2, "spacings_of_the_top_layers_in_the_bulk_and_here_A": [[2.273, 2.277]], "percent_of_the_conductance_by_layer_from_the_top": [["WSi2", 50.0], ["WSi2", 50.0]]}, "structure_in_r²SCAN": {"repeat_A": [[4.5148, 0.0, 0.0], [2.227, 3.9273, 0.0]], "currents'_directions": {"[1-1-1]": [1.0, 0.0, 0.0], "[1-10]": [0.503, -0.864, 0.0]}, "atoms_A": [["Si", 1.093, 0.637, 7.429], ["Si", 5.649, 3.29, 7.429], ["W", 3.371, 1.964, 7.676], ["Si", 4.464, 2.601, 9.871], ["Si", 2.278, 1.327, 9.871], ["W", 0.0, 0.0, 9.624]]}, "run_times": ["r²SCAN relaxation of a bulk crystal, in VASP, 2 runs (3 atoms): 59 to 133 s each on 16 vCPUs (AMD EPYC, Intel Xeon).", "r²SCAN bands of a bulk crystal, in VASP (3 atoms): 1,541 s on 32 vCPUs (Intel Xeon).", "PBEsol relaxation of a bulk crystal, in VASP, 2 runs (3 atoms): 16 to 63 s each on 16 vCPUs (AMD EPYC, Intel Xeon).", "PBEsol bands of a bulk crystal, in VASP (3 atoms): 377 s on 32 vCPUs (Intel Xeon).", "RPBE relaxation of a bulk crystal, in VASP, 2 runs (3 atoms): 25 to 100 s each on 16 vCPUs (AMD EPYC, Intel Xeon).", "RPBE bands of a bulk crystal, in VASP (3 atoms): 729 s on 32 vCPUs (AMD EPYC).", "PBEsol bands with spin–orbit coupling of a bulk crystal, in VASP (3 atoms): 2,118 s on 32 vCPUs (Intel Xeon).", "PBEsol relaxation of a film, in VASP, 2 runs (6 atoms): 84 to 146 s each on 16 vCPUs (AMD EPYC).", "r²SCAN relaxation of a film, in VASP (6 atoms): 160 s on 16 vCPUs (AMD EPYC).", "r²SCAN single point of a film, in VASP, 2 runs (6 atoms): 176 to 311 s each on 16 vCPUs (AMD EPYC).", "r²SCAN bands of a film, in VASP (6 atoms): 1,794 s on 16 vCPUs (Intel Xeon).", "r²SCAN single point of a bulk crystal, in VASP (3 atoms): 194 s on 16 vCPUs (AMD EPYC).", "PBEsol bands of a film, in VASP (6 atoms): 768 s on 16 vCPUs (AMD EPYC).", "PBEsol single point of a bulk crystal, in VASP (3 atoms): 129 s on 16 vCPUs (Intel Xeon).", "RPBE bands of a film, in VASP (6 atoms): 886 s on 16 vCPUs (AMD EPYC).", "RPBE single point of a bulk crystal, in VASP (3 atoms): 82 s on 16 vCPUs (Intel Xeon).", "PBEsol bands with spin–orbit coupling of a film, in VASP (6 atoms): 3,527 s on 16 vCPUs (Intel Xeon)."]}